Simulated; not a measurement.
{"formula": "Cu3PSe2S2", "space_group": "Pmn2_1", "property": "refractive index and optical absorption", "method": {"name": "r²SCAN by independent particles, moved to HSE06's gap, without excitons, local fields, phonons or spin–orbit coupling", "program": "dft", "known_error": "In our tests on 54 crystals with direct gaps over 1.2 eV, it missed the refractive index measured below the gap by 3% on average, while Abbe numbers were about a quarter too high, and absorption near the edge was often only half the measured."}, "notes": ["Local fields, which are strong in a molecule or a molecular ion, would lower the index most along its bonds, and can halve the birefringence.", "The onsets share the error of HSE06's gap. In our tests on 80 compounds of Cu or Ag, HSE06 missed the measured gap by 0.35 eV on average, and was usually too narrow.", "The remaining notes are on the crystal's structure and ground state.", "r²SCAN puts Cu's and Ag's filled d levels too high, so such a compound's gap is typically 0.6 to 1.1 eV too narrow, and can close."], "caution": "Some of these results are doubtful; see the notes after them.", "values": {"refractive_index_at_long_wavelengths": 2.99, "electronic_permittivity": 8.97, "refractive_index_at_589_nm": 3.51, "refractive_index_at_589_nm_by_polarisation": {"along a": 3.29, "along b": 3.67, "along c": 3.55}, "birefringence_at_long_wavelengths": 0.133, "birefringence_at_589_nm": 0.382, "abbe_number": null, "onset_of_direct_absorption_at_1_per_μm_eV": 1.69, "onset_above_band_gap_eV": 0.11, "onset_of_direct_absorption_at_10_per_μm_eV": 2.24, "direct_absorption_at_589_nm_per_μm": 7.2, "efficiency_of_an_ideal_solar_cell_0.5_μm_thick_by_direct_absorption_percent": 27.6}, "structure": {"cell": {"a": 7.371, "b": 6.509, "c": 6.238}, "sites": [["Cu", "2a", 0, 0.1721, 0], ["Cu", "4b", 0.2476, 0.3406, 0.4621], ["P", "2a", 0, 0.8188, 0.492], ["Se", "2a", 0, 0.1435, 0.6127], ["Se", "2a", 0, 0.8241, 0.1311], ["S", "4b", 0.2348, 0.6623, 0.6016]], "relaxed_in": "r²SCAN", "starting_structure": "a calculated one from the Materials Project"}, "ground_state": {"method": "r²SCAN", "program": "dft", "energy_above_hull_meV_per_atom": 18, "magnetic_order": "none"}, "notes_on_the_results": {"notes": ["Every transition is moved up by 0.77 eV, which makes the least direct gap 1.58 eV, as in HSE06. That is also its band gap.", "The transition across r²SCAN's least direct gap, at Γ, is weak: its Kane energy 2|p|²/m is 0.99 eV, as a mean over polarisations (3.0 along a, 0.00 along b and 0.00 along c). The first transition at that point whose mean Kane energy is 1 eV or more lies 0.18 eV higher.", "Some polarisation reaches 1 per μm at 1.59 eV, and at 1.80 eV all of them do, a spread of 0.21 eV. By axis, it is first reached at 1.59 eV along a, 1.75 eV along b and 1.80 eV along c.", "Up to 9 eV, the mean ε₂, smoothed, has peaks of 6.1 at 2.9 eV, 15 at 3.7 eV and 8.6 at 7.2 eV.", "Light of 589 nm lies above the direct gap, so the index there is the real part of a complex one, which we haven't tested and which can change fast with the wavelength. The mean index rises by 0.1037 from 656 to 486 nm, for an Abbe number of 24.2, which doesn't count, since the crystal absorbs at or near those wavelengths.", "Sunlight (AM1.5G) offers 26.3 mA/cm² above the band gap of 1.58 eV, of which a film 500 nm thick on a mirror, with no reflection at its front, absorbs 23.5. With only the radiative loss of a perfect absorber with that gap, a film's efficiency would be 27.6%."]}, "run_times": {"this_property": ["HSE06 single point with band energies (16 atoms, 54 k-points, bands at 3 k-points): 57 s on 16 vCPUs (AMD EPYC).", "r²SCAN single point with independent-particle optics, 2 runs (16 atoms, 120 k-points): 50 s (1 k-point for the optics, 23 empty bands) and 11 min (59 empty bands) on 4 vCPUs (AMD EPYC).", "Together these used 63 vCPU-minutes."]}}